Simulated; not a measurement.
{"formula": "DySBr", "space_group": "Pmmn", "property": "Seebeck coefficient against doping and temperature", "of": {"carriers": "holes"}, "method": {"name": "Boltzmann equation at a constant relaxation time, on r²SCAN's bands with spin–orbit coupling and without rVV10", "program": "VASP 6.6.1 and BoltzTraP2 26.3.1", "known_error": "In our only tests with gaps over 1 eV in r²SCAN, on three oxides and TiCoSb, whose gaps reach 2.2 eV, it fell short of all 14 measured coefficients, typically by a third."}, "notes": ["The bands are VASP's, with its own PAW files, since our DFT code can't give spin–orbit coupling with the PAW files that we made to hold 4f in the core. So their gap without the coupling can differ from the ground state's.", "BoltzTraP2 interpolated the bands from 337 k-points that symmetry leaves distinct, and misses further points near the edges by about 1 meV.", "Each mass is that of one parabolic band with as many holes and the same conductivity or Seebeck coefficient.", "While one sign of carrier conducts, the coefficient depends on how the relaxation time changes with energy, and not on its length. The second set of values has scattering in proportion to the density of states, which in doped crystals missed measurements by more, nearly always falling short, and sometimes had the wrong sign.", "Doping only moves the Fermi level in the static crystal's bands, which is crude at 10²¹ per cm³. Phonon drag and polarons are left out, and whether the crystal can be so doped or so heated isn't calculated.", "The remaining notes are on the crystal's structure and ground state.", "Dy is calculated as trivalent, with its 4f electrons held in the core, so their moment and levels are left out. Its PAW file is pslibrary's, regenerated with an added f projector that was set by agreement with VASP.", "The gap in r²SCAN+rVV10 is usually too narrow, but the 4f levels that are left out, above all Pr's and Tb's, can really lie inside a wide gap, and make the real one narrower still."], "caution": "Some of these results are doubtful; see the notes after them.", "structure": {"origin_choice": 2, "cell": {"a": 4.049, "b": 5.351, "c": 7.995}, "sites": [["Dy", "2a", 0.25, 0.25, 0.1414], ["S", "2b", 0.25, 0.75, 0.0886], ["Br", "2b", 0.25, 0.75, 0.6163]], "relaxed_in": "r²SCAN+rVV10", "starting_structure": "a calculated one from the Materials Project"}, "values": {"net_doping_per_cm3": [1e+18, 1e+19, 1e+20, 1e+21], "seebeck_coefficient_microvolt_per_K": {"300 K": [498, 302, 123, 49], "600 K": [595, 398, 210, 94], "900 K": [676, 478, 287, 140]}, "seebeck_coefficient_with_scattering_by_density_of_states_microvolt_per_K": {"300 K": [436, 244, 83, -42], "600 K": [529, 332, 142, -15], "900 K": [590, 392, 198, 27]}, "seebeck_coefficient_by_axis_microvolt_per_K": {"a": {"300 K": [500, 305, 133, 62], "600 K": [618, 421, 236, 117], "900 K": [705, 508, 316, 162]}, "b": {"300 K": [498, 302, 120, 34], "600 K": [586, 388, 198, 73], "900 K": [658, 461, 268, 120]}, "c": {"300 K": [460, 266, 119, 133], "600 K": [684, 490, 325, 184], "900 K": [791, 594, 401, 216]}}, "conductivity_over_relaxation_time_1e18_per_ohm_m_s": {"300 K": [0.048, 0.47, 4.2, 20], "600 K": [0.035, 0.35, 3.2, 18], "900 K": [0.024, 0.24, 2.3, 15]}, "conductivity_over_relaxation_time_by_axis_1e18_per_ohm_m_s": {"a": {"300 K": [0.031, 0.31, 2.8, 20], "600 K": [0.025, 0.25, 2.4, 17], "900 K": [0.02, 0.2, 1.9, 15]}, "b": {"300 K": [0.11, 1.1, 9.8, 38], "600 K": [0.078, 0.77, 7.0, 34], "900 K": [0.05, 0.5, 4.7, 28]}, "c": {"300 K": [0.0028, 0.026, 0.17, 3.3], "600 K": [0.0023, 0.023, 0.22, 3.2], "900 K": [0.0026, 0.026, 0.27, 3.0]}}, "fermi_level_below_the_valence_band_top_eV": {"300 K": [-0.09, -0.02, 0.06, 0.23], "600 K": [-0.24, -0.12, 0.02, 0.2], "900 K": [-0.43, -0.25, -0.06, 0.16]}, "conductivity_mass_in_electron_masses": {"300 K": [0.59, 0.6, 0.66, 1.4], "600 K": [0.8, 0.81, 0.88, 1.6], "900 K": [1.2, 1.2, 1.2, 1.8]}, "seebeck_mass_in_electron_masses": {"300 K": [1.0, 1.0, 1.0, 1.6], "600 K": [1.1, 1.1, 1.1, 1.7], "900 K": [1.4, 1.4, 1.4, 1.8]}, "highest_power_factor_over_relaxation_time_1e10_W_per_m_K2_s": {"300 K": 6.8, "600 K": 16, "900 K": 30}, "doping_at_that_power_factor_per_cm3": {"300 K": 6e+19, "600 K": 1e+21, "900 K": 1e+21}, "seebeck_coefficient_at_that_power_factor_microvolt_per_K": {"300 K": 159, "600 K": 94, "900 K": 140}, "with_a_coefficient_of_at_least_100_microvolt_per_K": {"highest_power_factor_over_relaxation_time_1e10_W_per_m_K2_s": {"600 K": 16}, "doping_at_that_power_factor_per_cm3": {"600 K": 8e+20}, "seebeck_coefficient_at_that_power_factor_microvolt_per_K": {"600 K": 101}}, "gap_of_these_bands_eV": 3.15}, "ground_state": {"method": "r²SCAN+rVV10", "program": "our DFT code", "energy_above_hull_meV_per_atom": 0, "magnetic_order_without_4f_moments": "none"}, "notes_on_the_results": {"notes": ["The bands have a gap of 3.15 eV, against a gap of 3.21 eV without spin–orbit coupling. The 4f electrons of Dy are held in the core. That leaves out their moments, which would scatter the carriers, and their levels, which may lie in the gap and trap them.", "Within 0.3 eV of their top, the valence bands have maxima at Γ (one valley), at Γ (one valley, 0.14 eV lower) and at a point near k = (0, 0.35, 0.5) (2 valleys, 0.24 eV lower). Here k is in the reciprocal axes of the conventional cell. Valleys with a barrier of under 15 meV between them count as one.", "The values without an axis are for grains of all orientations side by side. It can conduct under 5% as well along c as it does at best, so the coefficient there is of little use.", "The highest power factor is sought among the dopings of 10¹⁷ to 10²¹ per cm³ that give the coefficient the carriers' own sign, and leave the Fermi level within 0.5 eV of the gap. At 600 and 900 K it is still rising at one of those limits. At 600 K its coefficient is under 100 μV/K in size, so the carriers' own conduction of heat would leave a poor thermoelectric."]}, "run_times": {"this_property": ["VASP, r²SCAN single point, 2 runs (6 atoms): 29 s (36 k-points, light settings) and 69 s (108 k-points) on 4 vCPUs (AMD EPYC).", "VASP, r²SCAN single point with band energies (6 atoms, 48 k-points, bands at 88 k-points): 2.7 min on 4 vCPUs (AMD EPYC).", "VASP, r²SCAN+SOC single point with band energies, 3 runs (6 atoms, 48 k-points): from 3.8 min (bands at 54 k-points) to 8.7 min (bands at 191 k-points) on 16 vCPUs, summing to 20 min.", "BoltzTraP2, band interpolation and Boltzmann transport (6 atoms, 8 bands, 337 irreducible k-points): 6 s on 4 vCPUs (AMD EPYC).", "BoltzTraP2, band interpolation and search for valleys (6 atoms, 8 bands, 337 irreducible k-points): 3 s on 4 vCPUs (AMD EPYC).", "Together these used 5.7 vCPU-hours."]}}